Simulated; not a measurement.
{"material": "TiSi on O-terminated diamond(111)", "family": "contacts to diamond", "design": {"semiconductor": "diamond", "face": "(111)", "contact": "TiSi", "termination": "O"}, "name": "TiSi on O-terminated diamond(111)", "semiconductor": "diamond", "semiconductor_face": "(111)", "contact": "TiSi", "contact_structure": "FeB type", "contact_space_group": "Pnma", "spin": "none, so any magnetic order is left out", "terminating_element": "O", "segregated_element": null, "method": "Periodic cells of alternating semiconductor and contact, each with two interfaces and its own orientation of the contact, which takes the strain. The learned potential PET-MAD chose each cell's endings and arrangement. Our DFT code then relaxed all but the semiconductor's middle in r²SCAN (PAW, 480 eV). A barrier joins r²SCAN's Fermi level to the bulk's HSE06 band edges through the electrostatic potential in that middle, with spin–orbit coupling in the valence edge. It and the interface energy are means of the cell's two interfaces. The interface energy is against the bulk semiconductor and the strained contact, whose strain energy is the learned potential's, at the chemical potentials given, which are in the middle of any range that is left free, and against the pure element for any added atoms. That with no reservoir has each cell at the potentials that favour it least, of those that the two crystals allow. A relaxation has settled once its forces are under 0.12 eV/Å and the next step promises under 0.03 eV, or once they are under 0.35 eV/Å and two steps have gained under 0.03 eV.", "check_against_measurements": {"summary": "This method failed its comparison with measurements on such contacts. Against published hole barriers of 38 contacts on bare or terminated diamond, it was 0.62 eV off (root mean square), and 0.31 eV too high on average. The difference between two contacts or terminations was 0.66 eV off, which ties with the 0.67 eV of predicting none. Compounds and interface energies are unchecked. That comparison came before terminated faces were made to keep their order, and a rerun of most of those cases was no better. The calculated gap is 5.30 eV, against a measured 5.47 (as quoted by Baumann and Nemanich, Journal of Applied Physics 83, 2072, 1998). So these values are this method's, and aren't known to be a real contact's.", "properties": {}}, "notes": ["with one cell, the barrier is that of the arrangement found, and another search could give a different one", "the interface energy includes the added atoms' binding, against their own gas or crystal, so it can be negative", "every interface is clean and at 0 K; the search lets the outer 3 to 4 Å of each crystal mix, which for a reactive metal can take up most or all of the contact, as that may be only 11 Å thick", "the search is short and can miss the lowest arrangement, and the barriers have no image lowering or band bending", "the k-mesh is shifted to leave out the zone's centre, so states at a band's very edge aren't sampled; a negative barrier means that the Fermi level lies in the band, and its size is rough", "VASP supplied the band edges' small steps from the k-mesh to the true extrema, and the spin–orbit shift", "each face has one terminating atom for each of its outer atoms, and the search favoured arrangements that keep that layer on it under the contact"], "electron_barrier_eV": 3.25, "hole_barrier_eV": 2.05, "hse06_band_gap_eV": 5.3, "interface_energy_J_per_m2": -5.65, "interface_energy_with_no_reservoir_J_per_m2": -4.95, "values_are": "means over the cells", "cells_without_a_result": 0, "barrier_standard_error_eV": 0.52, "barrier_standard_error_is": "from the 0.52 eV by which such a contact's cells usually scatter", "chemical_potentials_against_the_elements_eV": {"C": 0.0, "Ti": -0.8, "Si": -0.8}, "cells": [{"contact_face": "(100)", "contact_strains_percent": [6.4, -5.1], "area_angstrom2": 54.9, "formula": "C180O20Si30Ti36", "electron_barrier_eV": 3.25, "hole_barrier_eV": 2.05, "interface_energy_J_per_m2": -5.65, "k_mesh": [6, 4, 1], "largest_force_eV_per_angstrom": 0.213, "relaxation_settled": true, "thickest_mixed_layer_angstrom": 0.0, "contact_atoms": 66, "contact_atoms_over_3.6_angstrom_from_the_semiconductors": 54, "structure_from_the_learned_potential": {"lattice_angstrom": [[-5.035, 0.0, 0.0], [-1.259, -10.902, 0.0], [-2.299, -0.463, 39.26]], "species": ["Ti", "Ti", "Ti", "Si", "Si", "Si", "Si", "Si", "Si", "Ti", "Ti", "Ti", "Ti", "Ti", "Ti", "O", "O", "O", "O", "O", "O", "O", "O", "O", "O", "C", "C", "C", "C", "C", "C", "C", "C", "C", "C", "C", "C", "C", "C", "C", "C", "C", "C", "C", "C", "C", "C", "C", "C", "C", "C", "C", "C", "C", "C", "C", "C", "C", "C", "C", "C", "C", "C", "C", "C", "C", "C", "C", "C", "C", "C", "C", "C", "C", "C", "C", "C", "C", "C", "C", "C", "C", "C", "C", "C", "C", "C", "C", "C", "C", "C", "C", "C", "C", "C", "C", "C", "C", "C", "C", "C", "C", "C", "C", "C", "C", "C", "C", "C", "C", "C", "C", "C", "C", "C", "C", "C", "C", "C", "C", "C", "C", "C", "C", "C", "C", "C", "C", "C", "C", "C", "C", "C", "C", "C", "C", "C", "C", "C", "C", "C", "C", "C", "C", "C", "C", "C", "C", "C", "C", "C", "C", "C", "C", "C", "C", "C", "C", "C", "C", "C", "C", "C", "C", "C", "C", "C", "C", "C", "C", "C", "C", "C", "C", "C", "C", "C", "C", "C", "C", "C", "C", "C", "C", "C", "C", "C", "C", "C", "C", "C", "C", "C", "C", "C", "C", "C", "C", "C", "C", "C", "C", "C", "C", "C", "O", "O", "O", "O", "O", "O", "O", "O", "O", "O", "Ti", "Ti", "Ti", "Ti", "Ti", "Ti", "Si", "Si", "Si", "Si", "Si", "Si", "Ti", "Ti", "Ti", "Ti", "Ti", "Ti", "Si", "Si", "Si", "Si", "Si", "Si", "Ti", "Ti", "Ti", "Ti", "Ti", "Ti", "Si", "Si", "Si", "Si", "Si", "Si", "Ti", "Ti", "Ti", "Ti", "Ti", "Ti", "Si", "Si", "Si", "Si", "Si", "Si", "Ti", "Ti", "Ti"], "cartesian_positions_angstrom": [[-2.656, -9.767, -14.297], [-2.368, -6.059, -14.241], [-1.859, -2.426, -14.189], [-4.759, -6.142, -13.319], [-5.008, -9.81, -13.336], [-4.252, -2.587, -13.131], [-1.392, -7.953, -13.043], [-0.478, -0.608, -12.774], [-1.129, -4.335, -12.704], [-3.769, -7.983, -11.826], [-2.584, -0.085, -11.262], [-3.732, -4.838, -11.199], [-1.252, -6.434, -11.117], [-1.335, -9.498, -11.121], [-0.888, -2.404, -10.924], [-3.783, -7.983, -9.967], [-2.439, -1.498, -9.931], [-5.059, -10.22, -9.886], [-5.005, -5.752, -9.882], [-3.808, -3.588, -9.871], [-2.532, -5.754, -9.872], [-2.568, -10.207, -9.872], [-1.258, -7.98, -9.869], [-4.969, -1.442, -9.791], [-1.295, -3.672, -9.761], [-3.776, -7.99, -8.566], [-2.494, -1.464, -8.495], [-5.04, -10.189, -8.488], [-1.261, -7.98, -8.486], [-2.532, -10.184, -8.478], [-5.028, -5.793, -8.475], [-3.782, -3.627, -8.468], [-2.522, -5.796, -8.468], [-5.018, -1.456, -8.421], [-1.261, -3.636, -8.399], [-3.785, -9.446, -7.99], [-2.525, -7.262, -7.985], [-5.029, -7.262, -7.989], [-1.262, -9.446, -7.978], [-3.761, -0.734, -7.953], [-1.254, -0.73, -7.946], [-3.776, -5.079, -7.952], [-2.521, -2.903, -7.941], [-1.258, -5.083, -7.928], [-5.028, -2.906, -7.913], [-3.78, -9.446, -6.436], [-1.264, -9.445, -6.435], [-2.524, -7.265, -6.435], [-5.032, -7.272, -6.435], [-3.765, -0.729, -6.414], [-1.258, -0.723, -6.411], [-2.519, -2.904, -6.404], [-3.778, -5.09, -6.414], [-1.259, -5.095, -6.401], [-5.037, -2.91, -6.391], [-5.034, -8.726, -5.918], [-2.524, -8.719, -5.92], [-3.778, -6.546, -5.911], [-1.257, -6.546, -5.906], [-6.289, -10.896, -5.905], [-2.516, 0.002, -5.902], [-2.521, -4.364, -5.898], [-1.261, -2.174, -5.892], [-5.034, -4.364, -5.89], [-3.774, -2.183, -5.89], [-5.041, -8.728, -4.371], [-3.777, -6.548, -4.369], [-1.261, -6.546, -4.364], [-2.519, -8.722, -4.373], [-2.519, -4.362, -4.364], [-6.298, -10.902, -4.362], [-1.26, -2.177, -4.361], [-5.038, -4.363, -4.361], [-3.778, -2.186, -4.359], [-3.775, -10.9, -4.363], [-5.034, -1.457, -3.848], [-2.522, -1.456, -3.85], [-5.036, -10.18, -3.852], [-1.26, -7.994, -3.854], [-2.521, -10.173, -3.853], [-3.78, -8.0, -3.856], [-5.034, -5.816, -3.851], [-2.52, -5.814, -3.854], [-3.778, -3.641, -3.848], [-1.262, -3.634, -3.849], [-5.036, -1.454, -2.313], [-2.518, -1.454, -2.313], [-5.036, -10.175, -2.313], [-1.259, -7.995, -2.313], [-2.518, -10.175, -2.313], [-3.777, -7.995, -2.313], [-5.036, -5.814, -2.313], [-2.518, -5.814, -2.313], [-3.777, -3.634, -2.313], [-1.259, -3.634, -2.313], [-3.777, -0.727, -1.799], [-1.259, -0.727, -1.799], [-3.777, -9.448, -1.799], [-5.036, -7.268, -1.799], [-1.259, -9.448, -1.799], [-2.518, -7.268, -1.799], [-3.777, -5.088, -1.799], [-1.259, -5.088, -1.799], [-2.518, -2.907, -1.799], [-5.036, -2.907, -1.799], [-3.777, -0.727, -0.257], [-1.259, -0.727, -0.257], [-3.777, -9.448, -0.257], [-5.036, -7.268, -0.257], [-1.259, -9.448, -0.257], [-2.518, -7.268, -0.257], [-3.777, -5.088, -0.257], [-1.259, -5.088, -0.257], [-2.518, -2.907, -0.257], [-5.036, -2.907, -0.257], [-3.777, -10.902, 0.257], [-1.259, -10.902, 0.257], [-2.518, -8.722, 0.257], [-3.777, -6.541, 0.257], [-5.036, -8.722, 0.257], [-1.259, -6.541, 0.257], [-2.518, -4.361, 0.257], [-5.036, -4.361, 0.257], [-1.259, -2.18, 0.257], [-3.777, -2.18, 0.257], [-3.777, -10.902, 1.799], [-1.259, -10.902, 1.799], [-2.518, -8.722, 1.799], [-3.777, -6.541, 1.799], [-5.036, -8.722, 1.799], [-1.259, -6.541, 1.799], [-2.518, -4.361, 1.799], [-5.036, -4.361, 1.799], [-1.259, -2.18, 1.799], [-3.777, -2.18, 1.799], [-2.518, -10.175, 2.313], [-5.036, -10.175, 2.313], [-1.259, -7.995, 2.313], [-2.518, -5.814, 2.313], [-3.777, -7.995, 2.313], [-5.036, -5.814, 2.313], [-1.259, -3.634, 2.313], [-3.777, -3.634, 2.313], [-5.036, -1.454, 2.313], [-2.518, -1.454, 2.313], [-2.513, -10.174, 3.856], [-5.036, -10.179, 3.856], [-1.259, -7.997, 3.854], [-2.515, -5.815, 3.849], [-3.777, -8.001, 3.854], [-5.036, -5.818, 3.848], [-1.26, -3.629, 3.85], [-3.776, -3.637, 3.848], [-5.037, -1.45, 3.854], [-2.514, -1.448, 3.852], [-2.521, -2.903, 4.353], [-3.777, -5.094, 4.352], [-1.258, -0.718, 4.373], [-5.035, -7.275, 4.363], [-1.256, -5.088, 4.349], [-5.032, -2.906, 4.358], [-3.775, -9.454, 4.373], [-3.775, -0.727, 4.372], [-2.52, -7.271, 4.363], [-1.255, -9.448, 4.375], [-3.78, -5.093, 5.879], [-2.514, -2.913, 5.884], [-5.031, -2.913, 5.892], [-1.256, -5.091, 5.88], [-5.038, -7.267, 5.903], [-1.259, -0.725, 5.914], [-2.521, -7.265, 5.904], [-3.777, -9.445, 5.922], [-3.775, -0.726, 5.914], [-1.255, -9.444, 5.922], [-2.521, -4.367, 6.386], [-1.257, -2.179, 6.403], [-3.789, -6.541, 6.415], [-5.031, -4.372, 6.399], [-1.259, -6.539, 6.414], [-5.033, -8.722, 6.44], [-3.771, -2.189, 6.406], [-2.516, -8.715, 6.433], [-5.029, 0.006, 6.434], [-3.78, -10.897, 6.44], [-2.52, -4.36, 7.909], [-1.257, -2.179, 7.928], [-5.029, -4.36, 7.936], [-3.791, -6.535, 7.952], [-1.26, -6.534, 7.951], [-3.774, -2.192, 7.945], [-2.51, -8.721, 7.976], [-5.026, -8.726, 7.993], [-5.022, -0.005, 7.988], [-3.782, -10.907, 7.996], [-1.253, -3.627, 8.396], [-2.535, -5.809, 8.417], [-5.025, -1.473, 8.468], [-1.242, -7.982, 8.476], [-3.767, -3.642, 8.464], [-2.526, -1.475, 8.473], [-3.77, -7.982, 8.486], [-2.511, -10.187, 8.482], [-5.053, -5.798, 8.491], [-5.031, -10.179, 8.566], [-1.221, -3.592, 9.758], [-2.578, -5.823, 9.789], [-2.515, -10.194, 9.866], [-1.207, -7.957, 9.871], [-5.014, -1.512, 9.873], [-3.745, -3.674, 9.867], [-3.75, -7.947, 9.883], [-2.547, -1.514, 9.879], [-5.11, -5.772, 9.928], [-5.025, -10.188, 9.968], [-1.622, -4.86, 10.918], [-2.442, -8.674, 11.115], [-1.26, -0.841, 11.112], [-3.813, -2.432, 11.2], [-4.967, -7.185, 11.262], [-5.042, -10.188, 11.821], [-1.397, -2.934, 12.701], [-2.05, -6.658, 12.763], [-2.391, -10.216, 13.039], [-3.31, -4.678, 13.119], [-3.81, -8.358, 13.327], [-2.792, -1.123, 13.316], [-0.666, -4.847, 14.178], [-0.153, -1.211, 14.232], [-1.124, -8.399, 14.287], [-3.381, -6.576, 15.146], [-3.843, -10.27, 15.204], [-2.93, -3.01, 15.117], [-0.946, -6.545, 16.047], [-1.38, -10.224, 16.049], [-0.517, -2.957, 16.015], [-4.73, -8.409, 16.641], [-3.877, -1.179, 16.632], [-4.295, -4.786, 16.623], [-2.294, -8.369, 17.5], [-1.445, -1.125, 17.499], [-1.872, -4.726, 17.498], [-4.59, -6.548, 18.455], [-5.012, -10.195, 18.453], [-4.179, -2.932, 18.455], [-1.99, -6.604, 19.325], [-2.412, -10.244, 19.324], [-1.574, -2.974, 19.33], [-3.672, -8.387, 19.928], [-2.836, -1.125, 19.927], [-3.251, -4.754, 19.923], [-1.072, -8.438, 20.798], [-0.235, -1.183, 20.797], [-0.647, -4.799, 20.795], [-3.381, -6.606, 21.752], [-3.792, -10.263, 21.75], [-2.955, -3.004, 21.754], [-0.95, -6.551, 22.618], [-1.355, -10.222, 22.611], [-0.532, -2.944, 22.629], [-4.706, -8.407, 23.2], [-3.882, -1.184, 23.206], [-4.311, -4.774, 23.235], [-2.244, -8.364, 24.049], [-1.448, -1.153, 24.103], [-1.898, -4.722, 24.132]]}, "structure_relaxed_in_r2scan": {"lattice_angstrom": [[-5.035, 0.0, 0.0], [-1.259, -10.902, 0.0], [-2.303, -0.446, 39.123]], "species": ["Ti", "Ti", "Ti", "Si", "Si", "Si", "Si", "Si", "Si", "Ti", "Ti", "Ti", "Ti", "Ti", "Ti", "O", "O", "O", "O", "O", "O", "O", "O", "O", "O", "C", "C", "C", "C", "C", "C", "C", "C", "C", "C", "C", "C", "C", "C", "C", "C", "C", "C", "C", "C", "C", "C", "C", "C", "C", "C", "C", "C", "C", "C", "C", "C", "C", "C", "C", "C", "C", "C", "C", "C", "C", "C", "C", "C", "C", "C", "C", "C", "C", "C", "C", "C", "C", "C", "C", "C", "C", "C", "C", "C", "C", "C", "C", "C", "C", "C", "C", "C", "C", "C", "C", "C", "C", "C", "C", "C", "C", "C", "C", "C", "C", "C", "C", "C", "C", "C", "C", "C", "C", "C", "C", "C", "C", "C", "C", "C", "C", "C", "C", "C", "C", "C", "C", "C", "C", "C", "C", "C", "C", "C", "C", "C", "C", "C", "C", "C", "C", "C", "C", "C", "C", "C", "C", "C", "C", "C", "C", "C", "C", "C", "C", "C", "C", "C", "C", "C", "C", "C", "C", "C", "C", "C", "C", "C", "C", "C", "C", "C", "C", "C", "C", "C", "C", "C", "C", "C", "C", "C", "C", "C", "C", "C", "C", "C", "C", "C", "C", "C", "C", "C", "C", "C", "C", "C", "C", "C", "C", "C", "C", "C", "O", "O", "O", "O", "O", "O", "O", "O", "O", "O", "Ti", "Ti", "Ti", "Ti", "Ti", "Ti", "Si", "Si", "Si", "Si", "Si", "Si", "Ti", "Ti", "Ti", "Ti", "Ti", "Ti", "Si", "Si", "Si", "Si", "Si", "Si", "Ti", "Ti", "Ti", "Ti", "Ti", "Ti", "Si", "Si", "Si", "Si", "Si", "Si", "Ti", "Ti", "Ti", "Ti", "Ti", "Ti", "Si", "Si", "Si", "Si", "Si", "Si", "Ti", "Ti", "Ti"], "cartesian_positions_angstrom": [[-2.651, -9.758, -14.259], [-2.332, -6.075, -14.215], [-1.872, -2.435, -14.159], [-4.759, -6.161, -13.312], [-5.016, -9.836, -13.318], [-4.242, -2.594, -13.066], [-1.357, -7.959, -13.022], [-0.486, -0.636, -12.767], [-1.082, -4.332, -12.729], [-3.775, -7.974, -11.773], [-2.569, -0.08, -11.256], [-3.746, -4.825, -11.22], [-1.259, -6.432, -11.117], [-1.319, -9.504, -11.126], [-0.911, -2.399, -10.929], [-3.787, -7.987, -9.948], [-2.431, -1.509, -9.928], [-5.049, -10.222, -9.886], [-5.0, -5.754, -9.892], [-3.808, -3.578, -9.865], [-2.552, -5.752, -9.888], [-2.573, -10.207, -9.884], [-1.268, -7.973, -9.881], [-4.957, -1.436, -9.804], [-1.276, -3.7, -9.775], [-3.781, -7.991, -8.549], [-2.495, -1.468, -8.502], [-5.042, -10.19, -8.492], [-1.262, -7.986, -8.492], [-2.533, -10.184, -8.489], [-5.03, -5.798, -8.49], [-3.783, -3.629, -8.482], [-2.524, -5.798, -8.484], [-5.02, -1.457, -8.441], [-1.265, -3.64, -8.421], [-3.784, -9.447, -7.993], [-2.525, -7.264, -7.991], [-5.033, -7.263, -7.993], [-1.265, -9.45, -7.985], [-3.762, -0.735, -7.962], [-1.255, -0.729, -7.958], [-3.778, -5.083, -7.962], [-2.522, -2.906, -7.95], [-1.259, -5.089, -7.944], [-5.033, -2.908, -7.928], [-3.778, -9.447, -6.44], [-1.261, -9.45, -6.436], [-2.523, -7.266, -6.437], [-5.033, -7.269, -6.438], [-3.765, -0.729, -6.42], [-1.258, -0.726, -6.42], [-2.522, -2.902, -6.413], [-3.779, -5.084, -6.42], [-1.258, -5.096, -6.413], [-5.033, -2.906, -6.404], [-5.035, -8.722, -5.923], [-2.52, -8.72, -5.925], [-3.779, -6.541, -5.916], [-1.258, -6.546, -5.912], [-6.29, -10.902, -5.915], [-2.516, 0.001, -5.908], [-2.517, -4.361, -5.906], [-1.26, -2.178, -5.899], [-5.037, -4.361, -5.899], [-3.774, -2.179, -5.896], [-5.036, -8.721, -4.375], [-3.776, -6.544, -4.371], [-1.259, -6.545, -4.368], [-2.519, -8.72, -4.377], [-2.518, -4.361, -4.367], [-6.294, -10.902, -4.37], [-1.26, -2.178, -4.362], [-5.036, -4.364, -4.363], [-3.776, -2.18, -4.362], [-3.776, -10.898, -4.366], [-5.035, -1.454, -3.852], [-2.519, -1.452, -3.851], [-5.037, -10.173, -3.856], [-1.26, -7.996, -3.858], [-2.516, -10.172, -3.856], [-3.777, -7.996, -3.857], [-5.034, -5.817, -3.854], [-2.519, -5.815, -3.855], [-3.777, -3.636, -3.851], [-1.259, -3.634, -3.852], [-5.036, -1.454, -2.313], [-2.518, -1.454, -2.313], [-5.036, -10.175, -2.313], [-1.259, -7.995, -2.313], [-2.518, -10.175, -2.313], [-3.777, -7.995, -2.313], [-5.036, -5.814, -2.313], [-2.518, -5.814, -2.313], [-3.777, -3.634, -2.313], [-1.259, -3.634, -2.313], [-3.777, -0.727, -1.799], [-1.259, -0.727, -1.799], [-3.777, -9.448, -1.799], [-5.036, -7.268, -1.799], [-1.259, -9.448, -1.799], [-2.518, -7.268, -1.799], [-3.777, -5.088, -1.799], [-1.259, -5.088, -1.799], [-2.518, -2.907, -1.799], [-5.036, -2.907, -1.799], [-3.777, -0.727, -0.257], [-1.259, -0.727, -0.257], [-3.777, -9.448, -0.257], [-5.036, -7.268, -0.257], [-1.259, -9.448, -0.257], [-2.518, -7.268, -0.257], [-3.777, -5.088, -0.257], [-1.259, -5.088, -0.257], [-2.518, -2.907, -0.257], [-5.036, -2.907, -0.257], [-3.777, -10.902, 0.257], [-1.259, -10.902, 0.257], [-2.518, -8.722, 0.257], [-3.777, -6.541, 0.257], [-5.036, -8.722, 0.257], [-1.259, -6.541, 0.257], [-2.518, -4.361, 0.257], [-5.036, -4.361, 0.257], [-1.259, -2.18, 0.257], [-3.777, -2.18, 0.257], [-3.777, -10.902, 1.799], [-1.259, -10.902, 1.799], [-2.518, -8.722, 1.799], [-3.777, -6.541, 1.799], [-5.036, -8.722, 1.799], [-1.259, -6.541, 1.799], [-2.518, -4.361, 1.799], [-5.036, -4.361, 1.799], [-1.259, -2.18, 1.799], [-3.777, -2.18, 1.799], [-2.518, -10.175, 2.313], [-5.036, -10.175, 2.313], [-1.259, -7.995, 2.313], [-2.518, -5.814, 2.313], [-3.777, -7.995, 2.313], [-5.036, -5.814, 2.313], [-1.259, -3.634, 2.313], [-3.777, -3.634, 2.313], [-5.036, -1.454, 2.313], [-2.518, -1.454, 2.313], [-2.517, -10.176, 3.858], [-5.036, -10.178, 3.858], [-1.262, -7.996, 3.856], [-2.518, -5.813, 3.852], [-3.777, -7.997, 3.856], [-5.035, -5.816, 3.852], [-1.258, -3.632, 3.853], [-3.776, -3.633, 3.851], [-5.034, -1.454, 3.855], [-2.518, -1.45, 3.854], [-2.517, -2.903, 4.364], [-3.778, -5.089, 4.365], [-1.257, -0.724, 4.371], [-5.037, -7.273, 4.367], [-1.257, -5.088, 4.365], [-5.033, -2.906, 4.37], [-3.777, -9.45, 4.372], [-3.777, -0.727, 4.374], [-2.521, -7.268, 4.371], [-1.258, -9.448, 4.373], [-3.779, -5.088, 5.9], [-2.514, -2.905, 5.9], [-5.033, -2.904, 5.909], [-1.257, -5.093, 5.902], [-5.039, -7.275, 5.909], [-1.258, -0.719, 5.916], [-2.524, -7.27, 5.917], [-3.779, -9.45, 5.919], [-3.774, -0.722, 5.918], [-1.258, -9.45, 5.922], [-2.518, -4.36, 6.403], [-1.257, -2.169, 6.415], [-3.792, -6.541, 6.422], [-5.033, -4.364, 6.413], [-1.259, -6.545, 6.423], [-5.035, -8.729, 6.442], [-3.772, -2.179, 6.42], [-2.518, -8.723, 6.436], [-5.03, 0.001, 6.44], [-3.778, -10.9, 6.443], [-2.519, -4.36, 7.926], [-1.259, -2.18, 7.945], [-5.032, -4.36, 7.95], [-3.792, -6.532, 7.964], [-1.263, -6.535, 7.961], [-3.776, -2.191, 7.961], [-2.512, -8.719, 7.985], [-5.03, -8.719, 7.996], [-5.03, -0.007, 7.994], [-3.778, -10.91, 7.998], [-1.254, -3.628, 8.424], [-2.535, -5.809, 8.444], [-5.028, -1.474, 8.485], [-1.246, -7.982, 8.492], [-3.769, -3.644, 8.485], [-2.525, -1.475, 8.49], [-3.771, -7.979, 8.493], [-2.514, -10.182, 8.494], [-5.058, -5.798, 8.504], [-5.032, -10.178, 8.547], [-1.242, -3.569, 9.777], [-2.599, -5.831, 9.807], [-2.51, -10.196, 9.883], [-1.204, -7.962, 9.886], [-5.002, -1.516, 9.889], [-3.747, -3.693, 9.868], [-3.764, -7.947, 9.888], [-2.554, -1.515, 9.893], [-5.122, -5.759, 9.93], [-5.026, -10.181, 9.946], [-1.608, -4.87, 10.932], [-2.459, -8.666, 11.128], [-1.26, -0.836, 11.119], [-3.807, -2.442, 11.22], [-4.985, -7.187, 11.257], [-5.038, -10.196, 11.772], [-1.436, -2.936, 12.733], [-2.031, -6.632, 12.77], [-2.419, -10.211, 13.024], [-3.312, -4.674, 13.069], [-3.798, -8.334, 13.321], [-2.796, -1.107, 13.315], [-0.646, -4.833, 14.164], [-0.188, -1.193, 14.22], [-1.126, -8.413, 14.264], [-3.36, -6.574, 15.14], [-3.829, -10.252, 15.209], [-2.927, -2.986, 15.094], [-0.943, -6.551, 16.018], [-1.374, -10.214, 16.045], [-0.517, -2.952, 15.992], [-4.724, -8.4, 16.613], [-3.871, -1.166, 16.597], [-4.288, -4.774, 16.583], [-2.285, -8.358, 17.466], [-1.436, -1.115, 17.456], [-1.864, -4.724, 17.454], [-4.592, -6.541, 18.409], [-5.012, -10.191, 18.412], [-4.173, -2.925, 18.406], [-1.987, -6.59, 19.278], [-2.412, -10.237, 19.277], [-1.569, -2.968, 19.277], [-3.669, -8.38, 19.853], [-2.835, -1.125, 19.852], [-3.253, -4.748, 19.853], [-1.07, -8.427, 20.717], [-0.23, -1.174, 20.72], [-0.649, -4.79, 20.722], [-3.385, -6.6, 21.673], [-3.796, -10.26, 21.664], [-2.958, -2.992, 21.676], [-0.95, -6.548, 22.532], [-1.356, -10.218, 22.516], [-0.534, -2.941, 22.545], [-4.707, -8.404, 23.084], [-3.879, -1.164, 23.11], [-4.305, -4.763, 23.137], [-2.252, -8.364, 23.918], [-1.461, -1.142, 23.987], [-1.895, -4.728, 24.032]]}}], "notes_on_the_results": {"notes": ["the search could add or remove atoms at the chemical potentials given, as if from a reservoir, and the interface energy includes what that gained; had the two crystals been their only source, with pure elements left over, the same cells would give −4.95 J/m², or less if those elements reacted in turn"]}, "run_times": ["structure search with the learned potential PET-MAD, 2 runs (245 to 266 atoms): 1,397 to 1,832 s each on 16 vCPUs (AMD EPYC, Intel Xeon).", "r²SCAN relaxation in our DFT code (266 atoms): 1,389 s on 16 vCPUs (Intel Xeon).", "r²SCAN single point in our DFT code (266 atoms): 1,764 s on 16 vCPUs (AMD EPYC)."]}